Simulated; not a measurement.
{"formula": "HfZrAl", "space_group": "P6_3/mmc", "property": "optical response and colour of a metal", "method": {"name": "r²SCAN", "program": "dft", "known_error": "In our tests on 21 metals, its reflectance near 633 nm missed the measured one by 4 percentage points in the median, but by 19 to 28 in copper, TiN and AuAl₂, and in an earlier test by 38 in VN."}, "notes": ["The spectrum is that of independent particles, without local fields or spin–orbit coupling. The free electrons' damping isn't calculated, but taken as 0.1 eV. The transitions between bands are smeared by 0.1 eV, and their lifetimes, which would smooth peaks and dips, are left out.", "A reflectance is a flat surface's at normal incidence, and the colour is that of its mirror reflection in daylight. They and ε are means over polarisations. The film is free-standing and has that mean ε, and the sunlight is AM1.5G. The sphere is far smaller than the wavelength, and a value for a range is a mean over photon energy. The dip is the lowest clear local minimum from 390 to 750 nm, and its place is only rough.", "The lowest plasmon is taken as the first energy at which ε₁ rises through zero with an ε₂ under 2, or under 5 if that zero is sharp. The strongest peak of energy loss can lie far higher. Over 8 eV ε₁ often grazes zero, so the plasmon can be many eV wide, and another zero could have counted. Its energy hasn't been tested against measurement."], "structure": {"cell": {"a": 4.856, "c": 5.919}, "sites": [["Hf", "2c", "1/3", "2/3", 0.25], ["Zr", "2a", 0, 0, 0], ["Al", "2d", "1/3", "2/3", 0.75]], "relaxed_in": "r²SCAN", "starting_structure": "a calculated one from the Alexandria database"}, "values": {"unscreened_plasma_energy_of_free_electrons_eV": 3.98, "least_unscreened_plasma_energy_over_polarisations_eV": 3.48, "polarisation_of_plasmon_and_onset": "along c", "lowest_plasmon_eV": 16.23, "interband_onset_eV": null, "reflectance_percent": {"450 nm": 51, "550 nm": 51, "633 nm": 48, "650 nm": 48}, "permittivity_at_633_nm": {"ε1": 7.1, "ε2": 19}, "dip_in_reflectance": {"wavelength_nm": 650, "reflectance_percent": 48}, "interband_ε2": {"0.5 eV": 23, "0.75 eV": 21, "1 eV": 31, "1.25 eV": 25, "1.5 eV": 24, "2 eV": 19, "3 eV": 19, "5 eV": 8.8}, "colour_CIELAB": {"L*": 76, "a*": -2, "b*": -1, "C*": 2}, "sunlight_absorbed_by_an_opaque_piece_percent": 46, "daylight_through_a_10_nm_film_percent": 22, "width_of_hyperbolic_range_eV": 0.0, "absorption_of_a_small_sphere_in_water_um2_per_um3": {"400 to 700 nm": 12, "700 to 1350 nm": 5.4}, "mean_interband_ε2_from_800_to_2500_nm": 24}, "ground_state": {"method": "r²SCAN", "program": "dft", "energy_above_hull_meV_per_atom": 46, "magnetic_order": "none"}, "notes_on_the_results": {"notes": ["The free electrons' plasma energy is 3.98 eV (3.5 across c and 4.8 along c). The plasmon is given for light polarised along c, where the crystal conducts best. That polarisation's ε₁ first rises through zero at 1.08 eV, but with an ε₂ of 20 that is too damped to count as a plasmon. The lowest zero that is sharp, or has little loss, is the plasmon at 16.23 eV.", "Up to 8 eV, the mean ε₂ of the transitions between bands has a local peak of 31 at 1.0 eV. For light polarised along c, the ε₂ of the transitions between bands is already over 1 at 0.3 eV, the lowest energy that is looked at, so no onset is given. A clear window, in which it stays under 1 just above the plasmon, is looked for only where the plasmon lies under 5 eV.", "At 633 nm, by axis, ε is 9.2 + 23i across c and 3.0 + 12i along c. Depending on the polarisation, it reflects 51% across c and 41% along c, a contrast of 10 points.", "The absorption of a small sphere of it in water has no strong, clear peak between 0.5 and 5 eV, but rises to 60 μm² per μm³ by 5 eV. The sphere's plasmon needs ε₁ near −3.5 and a small ε₂.", "From 2.80 eV to 3.85 eV, ε₁ is negative for one polarisation and positive for another, and that is the widest of several such stretches. But to count as hyperbolic it has to be larger in size than ε₂ in both, and no such range is 0.05 eV wide. Within that stretch it comes nearest at 3.60 eV, where ε is −3.4 + 14i across c and 4.3 + 14i along c."]}, "run_times": {"this_property": ["r²SCAN single point with independent-particle optics (6 atoms, 648 k-points, 98 bands, k·p interpolation between the k-points): 43 s on 4 vCPUs (AMD EPYC)."]}}